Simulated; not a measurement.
{"formula": "C12H8MoN2O4Zn", "space_group": "P2_1/m", "property": "electric field gradients and quadrupole couplings", "method": {"name": "r²SCAN+rVV10", "program": "dft", "known_error": "In our tests on 74 crystals, 83 quadrupole couplings of various elements lay typically 10% from the measured ones, and within 25% four times in five, though small ones can be far off."}, "notes": ["The gradients are for atoms at rest. Vzz is the tensor's principal value of largest size. A coupling is the size of eQVzz/h, for the isotope's tabulated quadrupole moment Q (Stone, IAEA, INDC(NDS)-0833, 2021). A site's number counts its element's sites in the structure's order.", "Our tests had no ²H, and no ¹⁴N in a molecule. Where water or a CH₃, NH₃ or NH₄ group turns, a measured coupling is an average, and can be far smaller.", "The remaining notes are on the crystal's structure and ground state.", "The gap in r²SCAN+rVV10 is typically 20 to 30% too narrow, by our tests."], "caution": "Some of these results are doubtful; see the notes after them.", "values": {"sites": {"N1": {"Vzz_1e21_V_per_m2": -6.59, "asymmetry": 0.05, "Vzz_axis": "at 58° to its shortest bond (to C)", "isotope": "14N", "quadrupole_coupling_size_MHz": 3.26, "highest_NQR_line_MHz": 2.48}, "N2": {"Vzz_1e21_V_per_m2": -7.17, "asymmetry": 0.09, "Vzz_axis": "at 57° to its shortest bond (to C)", "isotope": "14N", "quadrupole_coupling_size_MHz": 3.54, "highest_NQR_line_MHz": 2.74}, "H1": {"Vzz_1e21_V_per_m2": 2.7, "asymmetry": 0.06, "isotope": "2H", "quadrupole_coupling_size_MHz": 0.186, "highest_NQR_line_MHz": 0.143}, "H2": {"Vzz_1e21_V_per_m2": 2.79, "asymmetry": 0.04, "isotope": "2H", "quadrupole_coupling_size_MHz": 0.193, "highest_NQR_line_MHz": 0.146}, "H3": {"Vzz_1e21_V_per_m2": 2.82, "asymmetry": 0.06, "isotope": "2H", "quadrupole_coupling_size_MHz": 0.195, "highest_NQR_line_MHz": 0.149}, "H4": {"Vzz_1e21_V_per_m2": 2.85, "asymmetry": 0.09, "isotope": "2H", "quadrupole_coupling_size_MHz": 0.197, "highest_NQR_line_MHz": 0.152}, "H5": {"Vzz_1e21_V_per_m2": 2.82, "asymmetry": 0.07, "isotope": "2H", "quadrupole_coupling_size_MHz": 0.195, "highest_NQR_line_MHz": 0.15}, "H6": {"Vzz_1e21_V_per_m2": 2.71, "asymmetry": 0.06, "isotope": "2H", "quadrupole_coupling_size_MHz": 0.187, "highest_NQR_line_MHz": 0.143}, "H7": {"Vzz_1e21_V_per_m2": 2.78, "asymmetry": 0.07, "isotope": "2H", "quadrupole_coupling_size_MHz": 0.192, "highest_NQR_line_MHz": 0.148}, "H8": {"Vzz_1e21_V_per_m2": 2.88, "asymmetry": 0.07, "isotope": "2H", "quadrupole_coupling_size_MHz": 0.199, "highest_NQR_line_MHz": 0.152}, "Zn": {"Vzz_1e21_V_per_m2": -2.91, "asymmetry": 0.15, "isotope": "67Zn", "quadrupole_coupling_size_MHz": 8.58, "highest_NQR_line_MHz": 2.56}, "Mo": {"Vzz_1e21_V_per_m2": 0.84, "asymmetry": 0.77, "isotope": "95Mo", "quadrupole_coupling_size_MHz": 0.445, "highest_NQR_line_MHz": 0.122}, "C1": {"Vzz_1e21_V_per_m2": 3.28, "asymmetry": 0.75}, "C2": {"Vzz_1e21_V_per_m2": 3.2, "asymmetry": 0.16}, "C3": {"Vzz_1e21_V_per_m2": 3.21, "asymmetry": 0.66}, "C4": {"Vzz_1e21_V_per_m2": 3.17, "asymmetry": 0.39}, "C5": {"Vzz_1e21_V_per_m2": 2.77, "asymmetry": 0.41}, "C6": {"Vzz_1e21_V_per_m2": 4.04, "asymmetry": 0.12}, "C7": {"Vzz_1e21_V_per_m2": 2.88, "asymmetry": 0.13}, "C8": {"Vzz_1e21_V_per_m2": 2.91, "asymmetry": 0.1}, "C9": {"Vzz_1e21_V_per_m2": 2.85, "asymmetry": 0.14}, "C10": {"Vzz_1e21_V_per_m2": 3.85, "asymmetry": 0.16}, "C11": {"Vzz_1e21_V_per_m2": 2.29, "asymmetry": 1.0}, "C12": {"Vzz_1e21_V_per_m2": 2.01, "asymmetry": 1.0}, "O1": {"Vzz_1e21_V_per_m2": 0.66, "asymmetry": 0.55, "isotope": "17O", "quadrupole_coupling_size_MHz": 0.41, "highest_NQR_line_MHz": 0.117}, "O2": {"Vzz_1e21_V_per_m2": 3.74, "asymmetry": 0.49, "isotope": "17O", "quadrupole_coupling_size_MHz": 2.31, "highest_NQR_line_MHz": 0.665}, "O3": {"Vzz_1e21_V_per_m2": 4.53, "asymmetry": 0.32, "isotope": "17O", "quadrupole_coupling_size_MHz": 2.81, "highest_NQR_line_MHz": 0.826}}}, "structure": {"cell": {"a": 8.681, "b": 6.336, "c": 10.572, "beta": 100.53}, "sites": [["N", "2e", 0.0669, 0.25, 0.3811], ["N", "2e", 0.1422, 0.25, 0.1461], ["H", "2e", 0.1325, 0.25, 0.5777], ["H", "2e", 0.1169, 0.25, 0.8273], ["H", "2e", 0.3079, 0.25, 0.0292], ["H", "2e", 0.5497, 0.25, 0.1894], ["H", "2e", 0.6183, 0.25, 0.9729], ["H", "2e", 0.6356, 0.25, 0.4299], ["H", "2e", 0.8272, 0.25, 0.8361], ["H", "2e", 0.8562, 0.25, 0.6173], ["Zn", "2e", 0.2896, 0.25, 0.3306], ["Mo", "2e", 0.4952, 0.25, 0.6768], ["C", "2e", 0.0331, 0.25, 0.4985], ["C", "2e", 0.0733, 0.25, 0.917], ["C", "2e", 0.1835, 0.25, 0.0318], ["C", "2e", 0.671, 0.25, 0.1774], ["C", "2e", 0.7093, 0.25, 0.0584], ["C", "2e", 0.7565, 0.25, 0.4161], ["C", "2e", 0.7893, 0.25, 0.2906], ["C", "2e", 0.8692, 0.25, 0.0431], ["C", "2e", 0.8787, 0.25, 0.5197], ["C", "2e", 0.9163, 0.25, 0.9226], ["C", "2e", 0.9485, 0.25, 0.2784], ["C", "2e", 0.9888, 0.25, 0.1529], ["O", "2e", 0.3568, 0.25, 0.775], ["O", "2e", 0.3972, 0.25, 0.5148], ["O", "4f", 0.3847, 0.5201, 0.2908]], "relaxed_in": "r²SCAN+rVV10", "starting_structure": "a measured one from the Crystallography Open Database"}, "ground_state": {"method": "r²SCAN+rVV10", "program": "dft", "energy_above_hull_meV_per_atom": 165, "magnetic_order": "none"}, "notes_on_the_results": {"notes": ["By Löwdin's projections, N1's p orbital along the axis of Vzz holds 1.58 electrons, and the two across it 1.20 each on average; N2's p orbital along the axis of Vzz holds 1.59 electrons, and the two across it 1.19 each on average. These counts move charge from anions to cations, so they compare only between sites with like neighbours, and to about 0.03 electron. In our tests such counts followed large changes of a gradient, but not always those of about 10%.", "Where the asymmetry is near 1, Vzz's sign and axis say little."]}, "run_times": {"this_property": ["r²SCAN+rVV10 single point with electric field gradients (56 atoms, 72 k-points): 23 s on 16 vCPUs (AMD EPYC).", "r²SCAN+rVV10 single point (56 atoms, 72 k-points): 46 s on 16 vCPUs (AMD EPYC).", "Together these used 18 vCPU-minutes."]}}